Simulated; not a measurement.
{"step": "Rh(hfac)(CO)2* → Rh(CO)2* + hfac*", "covered_by": "hfac*, 2 in the cell, or 1.1 a nm²", "abbreviations": {"hfac": "hexafluoroacetylacetonate, C5HO2F6"}, "face": "Rh(211)", "about": "Part of a network of reactions for the thermal atomic layer deposition of Rh on itself. The slab was cut from the crystal at rev-vdW-DF2's lattice (a = 3.811 Å), and is 8.4 Å thick, with its lowest 50% of atoms held. It has (111) terraces three atoms wide, between (100) steps. In rev-vdW-DF2's tests of this slab with Cl, CO and an adatom, a finer k-mesh than the energies' moved an energy of adsorption by up to 0.02 eV (1.3%), a wider cell (where the site was the same) by 0.006 eV (0.4%), and more held layers by 0.03 eV (1.7%), where the percentages are of those energies' mean size. The clean slab has no moment in rev-vdW-DF2, but r²SCAN+rVV10 has a magnetic state that is 2 meV an atom lower, which isn't used.", "method": "Plane-wave PAW DFT in our DFT code. rev-vdW-DF2 made the structures and vibrations, from starts that learned potentials proposed, and r²SCAN+rVV10, optB88-vdW and RPBE are single points on those structures. optB88-vdW is close kin to rev-vdW-DF2, so their agreement shows little. RPBE has no dispersion, so it binds large fragments too weakly, to the slab and to each other. A star marks what is adsorbed. Energies are electronic, with no zero-point energy unless they say so. PET-MAD ran with D3 dispersion. The slab is Rh120, with its lowest 60 atoms held, in a cell of 1.78 nm² by 27.5 Å, with a dipole correction. Its k-mesh is 2×2 shifted for structures and 2×2 shifted for energies, which are extrapolated from a Gaussian smearing of 0.2 eV. Each energy had a search for lower electronic states. rev-vdW-DF2's also tested for a magnet, and the other methods have spin only where it found one. In a bond or a structure the slab's atoms are marked (s) and the layer's (l), and z is from the slab's highest atom under the layer alone. Atoms count as bonded within 1.22 times the sum of their covalent radii plus 0.1 Å, and hollows of different stacking aren't told apart. Wavenumbers are with the slab held still, so by the reduced mass the stretch of a bond to one of its atoms is too low, by up to about half where that atom is much the lighter. The layer is held still too, so the stretch of a heavy atom's bond to one of its light atoms can be several times too low. The layer's copies are spectators, and whatever the equation names is added to them. Every structure has that same count, which stay whole on the slab but are arranged anew, and its energy is taken against the layer alone, as its own search arranged it, which needn't be the lowest way. What is added can squeeze the spectators into the rest of a small cell, which can cost more than on a wide face at this coverage. Only a metal atom that is added, bare or in a complex, may bond to spectators, and not if one of its ligands is their like. Any other bond to one counts as another species, and so as another step. Whether such a layer would form, or last at a process's temperature, isn't tested here. Each reactant and product is at its lowest found, in a cell of its own with the whole layer. But Rh(hfac)(CO)2* was sought by landing the free molecule, so a lower form may lie behind a barrier. A path may pass through such a form, and the values still count from the given one.", "the_layer_alone_in_rev-vdW-DF2": {"copies_by_their_bonds": {"C to 1 Rh (×3); O to 1 Rh (×2)": 1, "C to 1 Rh (×2); O to 1 Rh (×2)": 1}}, "search": "The learned potential PET-MAD began 64 scans, tried tops in 96 further arrangements of the spectators, and refined the lowest. DFT tried 2 of its lowest paths, and a lower one may exist. Moves between sites, of the spectators too, are taken to be faster than the step.", "known_errors": ["Against 15 barriers of small molecules on Ru, Rh, Ir and NiAl, derived from measurements (three are those of functionals that match molecular beams, one of them RPBE), the mean absolute error was 0.41 eV (46% of the mean size) in rev-vdW-DF2, 0.50 (55%) in r²SCAN+rVV10, 0.35 (39%) in optB88-vdW and 0.16 (18%) in RPBE. On average rev-vdW-DF2 put the 7 from the gas 0.56 eV (77%) too low, the 5 splittings on the surface 0.29 eV (31%) too low and the 3 recombinations 0.28 eV (22%) too high. In rev-vdW-DF2, 29 differences between them of over 0.2 eV (0.87 on average) were 58% off, and 86% had the right sign. So rev-vdW-DF2 missed our pass mark (0.2 eV and 25%, with differences under 50% off and 85% right in sign). RPBE met it. Trends between faces are barely tested. No measured case had a halogen, a precursor or a large ligand, or was on Mo or a silicide.", "In all 26 whole reactions that were checked against tabulated enthalpies (of metal halides, carbonyls and RuO₄), all four methods put the way from the gaseous precursor to the film too far uphill, by a mean 1.6 to 1.9 eV a molecule (47% to 57% of the mean size). Their spread doesn't show this error, and how it's shared among the steps is unknown.", "That check is of clean faces. Among spectators only two values were checked, water's binding among O on Ru and CO's barrier to burning among O on Rh (with 0.44 of a layer, against the measured 0.5), and the mean absolute error was 0.18 eV (20% of the mean size) in rev-vdW-DF2, 0.33 (37%) in r²SCAN+rVV10, 0.18 (21%) in optB88-vdW and 0.27 (30%) in RPBE. These are too few for a pass.", "A lower arrangement may exist. A fragment that is no step's reactant has seldom had such a start.", "Of 161 random states and tops on covered faces, a search twice as long from another seed found one lower by over 0.1 eV for 29 (18%), by 1.12 eV at most, and only a higher one for 25. It found one for 1 of the 2 that had none.", "In 14 random cases with no spin in the narrower cells, VASP's r²SCAN+rVV10 gave the saddles' heights over their two ends within 0.008 eV of this program's on average (1.0% of their mean size), and 0.04 eV at worst."], "outcome": "The top is a saddle that was converged on DFT's forces, with a negative curvature along its mode. DFT relaxations from its two sides gave the structures before and after it. Those could stop at 0.05 eV/Å, so either may be a shelf and no true minimum. It's the highest point of a path of several stages, not all of which DFT followed. The reactants are still whole on both sides of this saddle, so it only changes how they're bound. ", "top_above_the_reactants_eV": {"covered": {"rev-vdW-DF2": 1.6, "r²SCAN+rVV10": 1.81, "optB88-vdW": 1.42, "RPBE": 0.42, "range": "1.39 eV, 106% of their mean size (0.39 eV without RPBE)"}, "clean": {"rev-vdW-DF2": 0.55, "r²SCAN+rVV10": 0.56, "optB88-vdW": 0.59, "RPBE": 0.53}}, "top_above_the_free_molecule_eV": {"covered": {"rev-vdW-DF2": -1.75, "r²SCAN+rVV10": -2.52, "optB88-vdW": -1.94, "RPBE": 1.08, "range": "3.60 eV, 198% of their mean size (0.77 eV without RPBE)", "signs": "differ, but only by RPBE's"}, "clean": {"rev-vdW-DF2": -3.49, "r²SCAN+rVV10": -4.24, "optB88-vdW": -3.49, "RPBE": -0.97}}, "rise_of_the_top_from_the_clean_face_eV": {"rev-vdW-DF2": 1.74, "r²SCAN+rVV10": 1.71, "optB88-vdW": 1.55, "RPBE": 2.05, "range": "0.50 eV, 28% of their mean size (0.19 eV without RPBE)", "signs": "agree"}, "entrance": "PET-MAD pressed the molecule through the layer onto the slab and lifted it off in several ways, and DFT relaxed only the highest point of the lowest one or two, with the height of its centre held and springs that keep its bonds from stretching far, which can raise it. A point whose layer then moved by over 0.8 Å is passed over, so the easiest way in may be lower. It lay 7.2 Å from the slab, and at -0.06 eV against the free molecule in rev-vdW-DF2. So no clear barrier over the gas was seen, but the potential may hide one further in. The layer moved by up to 0.3 Å in that relaxation, so a point further in may lie higher.", "rates": {"about": "By transition-state theory, at kT/h over the highest in free energy of the top and the two sides, with no tunnelling, diffusion or count of equivalent paths. Where two fragments meet, a constant is per site, and is to be multiplied by both coverages. The adsorbate's atoms vibrate harmonically on a rigid slab, with imaginary modes and those under 50 cm⁻¹ raised to that, which understates the entropy of what is loosely bound. They leave out the layer's own vibrations and the entropy of its arrangements. The products apart have no energy here, so no rise to them is counted.", "°C": [200, 300, 400], "forward": {"rev-vdW-DF2_zero_point_change_to_the_top_eV": -0.04, "rev-vdW-DF2_prefactor_over_the_top_at_300_°C_per_s": "2.9e+13", "log10_rate_constant_per_s": {"rev-vdW-DF2": [-3.2, -0.2, 1.8], "r²SCAN+rVV10": [-5.5, -2.1, 0.3], "optB88-vdW": [-1.3, 1.3, 3.2], "RPBE": [9.4, 10.1, 10.7], "range": [14.9, 12.2, 10.4], "range_without_RPBE": [4.2, 3.4, 2.9]}}, "from_the_gas": {"about": "Of an ideal gas that is trapped at every collision, and then either leaves or takes this step, on 15 sites a nm². It assumes a free way to where the path begins, which may be a ready hole in the layer, so the real chance may be orders of magnitude lower.", "collisions_per_site_and_s_at_10_Pa": [4200.0, 3800.0, 3500.0], "log10_chance_per_collision_if_the_way_in_is_free": {"rev-vdW-DF2": [0.0, 0.0, 0.0], "r²SCAN+rVV10": [0.0, 0.0, 0.0], "optB88-vdW": [0.0, 0.0, 0.0], "RPBE": [-16.7, -14.7, -13.3], "range": [16.7, 14.7, 13.3], "range_without_RPBE": [0.0, 0.0, 0.0]}}}, "in_rev-vdW-DF2": {"apart": {"Rh(hfac)(CO)2*": "Rh to 5 Rh; C to 1 Rh (×5); O to 1 Rh (×2)"}, "along_the_path": {"before": {"eV_against_the_top_on_the_structures_mesh": -0.63, "parting_Rh1–O11_Å": 2.23, "bonded": "Rh to 5 Rh; C to 1 Rh (×5); O to 1 Rh (×2)"}, "top": {"eV_against_the_top_on_the_structures_mesh": 0.0, "parting_Rh1–O11_Å": 3.63, "bonded": "Rh to 5 Rh; C to 1 Rh (×4); C to 2 Rh"}, "after": {"eV_against_the_top_on_the_structures_mesh": -0.8, "parting_Rh1–O11_Å": 4.74, "bonded": "Rh to 5 Rh; C to 1 Rh (×5); O to 1 Rh (×2)"}}, "at_the_top": {"bonds_to_the_slab_Å": {"Rh1–Rh(s)": [2.69, 2.7, 2.77, 2.83, 2.83], "C2–Rh(s)": [1.98], "C4–Rh(s)": [1.98], "C7–Rh(s)": [2.25], "C8–Rh(s)": [2.33, 2.42], "C10–Rh(s)": [2.11]}, "own_bonds_Å": {"Rh1–C2": 1.99, "C2–O3": 1.18, "Rh1–C4": 2.06, "C4–O5": 1.17, "Rh1–O6": 2.21, "O6–C7": 1.3, "C7–C8": 1.46, "C8–C10": 1.46, "C10–O11": 1.29, "C10–C12": 1.54, "C12–F13": 1.35, "C12–F14": 1.37, "C12–F15": 1.35, "C7–C16": 1.55, "C16–F17": 1.36, "C16–F18": 1.36, "C16–F19": 1.34}, "bader_charge_e": -0.94, "bader_charges_e": {"Rh1": 0.42, "C2": 0.83, "O3": -1.06, "C4": 0.85, "O5": -1.04, "O6": -1.07, "C7": 0.72, "C8": -0.14, "C10": 0.73, "O11": -1.0, "C12": 1.74, "F13": -0.61, "F14": -0.63, "F15": -0.63, "C16": 1.74, "F17": -0.64, "F18": -0.63, "F19": -0.61}, "work_function_eV": {"the_layer_alone": 5.75, "with_it": 5.97}, "wavenumbers_cm-1": "49i 35 51 57 65 66 70 80 81 87 95 110 118 130 148 178 189 212 220 241 276 286 291 309 339 347 350 371 386 405 410 430 472 498 539 550 592 613 661 704 761 812 886 969 1049 1060 1082 1093 1111 1167 1207 1297 1352 1393 1788 1849 3078", "to_the_nearest_spectators_Å": ["F17–C(l) 2.71", "C2–F(l) 3.08"], "structure_Å": "Rh1 0.00 0.00 0.87; C2 -0.38 -1.91 1.31; O3 0.13 -2.58 2.13; C4 -1.68 0.73 1.81; O5 -1.92 0.92 2.94; O6 1.68 1.03 1.88; C7 2.90 1.46 1.97; C8 4.13 0.67 1.91; H9 5.02 1.15 2.31; C10 4.16 -0.79 2.00; O11 3.17 -1.56 1.71; C12 5.31 -1.41 2.82; F13 4.99 -1.45 4.13; F14 5.54 -2.70 2.42; F15 6.47 -0.73 2.69; C16 3.04 2.72 2.85; F17 2.27 3.74 2.39; F18 4.32 3.20 2.91; F19 2.66 2.46 4.11; Rh(s) -0.35 1.17 -1.53; Rh(s) 0.23 -1.51 -1.52; Rh(s) 2.07 0.27 -0.85; Rh(s) -2.53 0.73 0.02; Rh(s) -1.88 -1.93 0.01; Rh(s) 3.86 1.99 0.00; Rh(s) 4.49 -0.66 -0.08; C(l) 0.26 5.55 2.44; F(l) -2.82 -2.96 2.88"}}, "notes": ["Rh(hfac)(CO)2* is bound differently on the clean face (Rh to 5 Rh; C to 1 Rh (×4); O to 1 Rh), so the two faces' values are of unlike states.", "In RPBE the reactant lies above the free molecule at this structure, so barriers and rates from that state mean little there."], "run_times": ["a search for a fragment's layers with the learned potential PET-MAD (218 atoms): 7,872 s on 16 vCPUs (AMD EPYC).", "anneals by molecular dynamics, and relaxations with a learned potential, and not DFT (148 atoms): 172 s on one shared H100.", "relaxations with a learned potential, and not DFT (148 atoms): 2 s on one shared H100.", "rev-vdW-DF2 relaxation of a slab in our DFT code, 4 runs (148 atoms): 246 to 557 s each on 16 vCPUs (AMD EPYC).", "rev-vdW-DF2 single point on a slab in our DFT code, with a search for lower electronic states, 3 runs (148 to 167 atoms): 111 to 881 s each on 16 vCPUs (AMD EPYC).", "a search for a fragment's poses with the learned potential PET-MAD (139 atoms): 3,197 s on 16 vCPUs (Intel Xeon).", "a search for a step's saddles with the learned potential PET-MAD, 3 runs (139 to 167 atoms): 2,907 to 5,247 s each on 16 vCPUs (AMD EPYC, Intel Xeon).", "a search for a fragment's poses among spectators with the learned potential PET-MAD (167 atoms): 2,651 s on 16 vCPUs (AMD EPYC).", "rev-vdW-DF2 search for a saddle and its ends in our DFT code, with the learned potential PET-MAD choosing the steps, 3 runs (167 atoms): 2,029 to 4,897 s each on 16 vCPUs (AMD EPYC, Intel Xeon).", "r²SCAN+rVV10 single point on a slab in our DFT code, with a search for lower electronic states, 2 runs (148 to 167 atoms): 340 to 448 s each on 16 vCPUs (AMD EPYC).", "optB88-vdW single point on a slab in our DFT code, with a search for lower electronic states, 2 runs (148 to 167 atoms): 125 to 143 s each on 16 vCPUs (AMD EPYC).", "RPBE single point on a slab in our DFT code, with a search for lower electronic states, 2 runs (148 to 167 atoms): 95 to 106 s each on 16 vCPUs (AMD EPYC).", "rev-vdW-DF2 force constants of an adsorbate by finite differences in our DFT code, 4 runs (167 atoms): 1,700 to 3,036 s each on 16 vCPUs (AMD EPYC, Intel Xeon)."]}